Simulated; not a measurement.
{"material": "amorphous Si₃₈B₃₇H₂₅ at 2.259 g/cm³", "family": "covalent amorphous films", "design": {"base": "Si", "second": "H", "second_percent": 25, "third": "B", "third_percent": 37, "fourth": null, "fourth_percent": 0, "packing": 103}, "nominal_atomic_percent": {"B": 37.0, "H": 25.0, "Si": 38.0}, "method": "One cell of this glass, which learned potentials quenched from the melt and DFT then relaxed. One cell's values scatter about the glass's. Springs hindered gas molecules from forming while it was hot, and where there is Si they also hinder any O from bonding to C or H. The density is an input. So fast a quench leaves far more dangling bonds than a real film has, and the composition may really crystallise or unmix. VASP then calculated the cells in r²SCAN+rVV10 at one k-point, without spin. A cell counts as relaxed if no force is over 0.15 eV/Å. A learned potential proposes how the ions follow a strain or a field, and directions in which it slides are pinned. That can leave one cell's modulus a fifth too high. The moduli are Voigt's averages, an upper bound. Neighbours are counted within 0.4 Å of the sum of their covalent radii but not across four-membered rings, and their means are over the atoms other than hydrogen. The mean bond length averages each kind of bond's median, and leaves out bonds to hydrogen. The formation energy is from the elements' crystals and molecules, whose runs had their own cutoff and k-meshes, with no correction. The electrons' responses are plain r²SCAN's. The spectrum is of independent electrons on a finer mesh, with the empty bands raised by HSE06's shift. The index is at 633 nm, from ε∞ in a finite field, with that spectrum's dispersion. A defect's absorption can pull a cell's index below √ε∞.", "check_against_measurements": {"summary": "Against measurements on deposited films, at their measured densities, this method's mean error, and its root-mean-square error in a change, were: Young's modulus 15% high and 31% (9 cases, and 4 with no value); index 31% high and 76% (10 cases, and 7 with no value); dielectric constant κ 4% low and 23% (13 cases, and 1 with no value). Over amorphous materials of all sorts, they were 1% high and 2% for 50 bond lengths, and 1% high and 13% for 53 coordination numbers. The index did no better than predicting no change. No formation energy or thermal conductivity was compared.", "properties": {"Young's modulus": {"bar": "missed, with an error in a change of 31%, against a bar of 22% and 143% for predicting no change", "least_change_taken_as_resolved": "37%"}, "dielectric constant κ": {"bar": "missed, with an error in a change of 23%, against a bar of 15% and 40% for predicting no change", "least_change_taken_as_resolved": "27%"}, "mean bond length": {"bar": "missed, with an error in a change of 2.7% among films, against a bar of 2% and 22% for predicting no change", "least_change_taken_as_resolved": "4%"}, "mean coordination number": {"bar": "missed, with an error in a change of 13% (15% among films), against a bar of 10% and 69% for predicting no change", "least_change_taken_as_resolved": "17%"}}, "failed": {"refractive index": "an error in a change of 76%, against a bar of 3.5% and 18% for predicting no change"}}, "atoms_in_the_cell": {"B": 44, "H": 30, "Si": 45}, "density_g_per_cm3": 2.259, "youngs_modulus_gpa": 99.381, "mean_coordination": 5.022, "mean_bond_length_angstrom": 1.997, "formation_energy_ev_per_atom": 0.159, "pressure_gpa": 7.521, "bulk_modulus_gpa": 89.239, "shear_modulus_gpa": 37.805, "hse06_gap_between_levels_at_gamma_ev": 0.751, "failures": ["It gave no response to a field. Its ε∞ was very uneven or far too large, as a level in the gap can make it, and is left out."], "structure_from_the_learned_potential": {"cubic_cell_side_angstrom": 10.916, "positions_angstrom": {"B": [[1.546, 10.454, 9.153], [9.127, 2.759, 6.932], [5.048, 5.329, 4.956], [5.487, 8.343, 4.338], [8.118, 8.215, 9.948], [3.027, 2.856, 2.014], [2.585, 2.441, 3.683], [6.119, 8.364, 5.954], [3.451, 7.332, 6.153], [3.811, 7.836, 4.345], [2.994, 0.105, 1.369], [4.514, 6.51, 7.49], [4.819, 8.141, 7.128], [5.08, 6.699, 3.906], [3.548, 6.18, 4.696], [9.309, 5.528, 7.556], [10.732, 2.745, 9.428], [2.561, 10.574, 2.995], [9.287, 2.433, 8.556], [9.256, 5.145, 9.222], [6.346, 6.669, 5.241], [4.442, 8.839, 5.619], [2.282, 1.662, 0.972], [0.097, 5.302, 8.183], [1.388, 0.494, 1.968], [0.946, 3.761, 8.645], [4.215, 0.275, 2.638], [6.153, 7.025, 7.054], [3.917, 5.507, 6.249], [10.758, 4.45, 9.775], [5.626, 5.45, 6.6], [4.171, 2.007, 3.044], [3.97, 1.519, 1.374], [10.576, 5.107, 6.416], [0.83, 4.001, 6.974], [8.424, 3.988, 8.071], [9.015, 4.384, 6.307], [3.311, 0.874, 4.049], [1.607, 0.977, 3.653], [9.271, 3.57, 9.815], [10.425, 3.418, 6.068], [10.9, 2.503, 7.607], [1.438, 2.206, 2.38], [3.508, 4.403, 1.661]], "H": [[8.644, 1.486, 8.798], [7.032, 7.113, 7.836], [8.453, 1.913, 6.449], [5.135, 4.306, 4.396], [0.241, 1.924, 10.158], [4.033, 9.938, 5.704], [6.553, 1.496, 1.633], [0.406, 10.842, 1.591], [9.291, 7.364, 5.648], [3.696, 0.703, 5.147], [8.253, 4.723, 5.49], [5.097, 2.599, 3.494], [2.568, 5.703, 4.229], [3.133, 7.986, 9.039], [0.057, 2.977, 5.049], [3.191, 10.245, 0.5], [7.034, 9.105, 6.121], [2.083, 3.669, 8.966], [7.45, 6.445, 4.866], [3.435, 5.086, 2.633], [0.788, 0.78, 4.488], [6.769, 3.854, 4.838], [1.857, 3.926, 6.426], [1.996, 1.948, 10.78], [0.545, 1.492, 7.35], [2.464, 3.263, 4.535], [8.788, 6.575, 7.356], [0.055, 5.855, 5.591], [3.211, 4.637, 6.581], [2.399, 0.335, 6.461]], "Si": [[1.488, 10.303, 7.128], [5.894, 6.225, 10.65], [10.373, 10.222, 5.932], [2.803, 5.726, 0.386], [5.861, 10.012, 3.171], [0.427, 7.678, 10.697], [6.992, 2.913, 1.773], [6.844, 0.475, 10.256], [8.985, 0.412, 4.507], [2.452, 8.606, 3.107], [8.155, 10.402, 2.522], [2.283, 8.803, 9.969], [3.374, 0.288, 9.081], [1.66, 8.054, 6.607], [6.066, 6.257, 2.21], [8.85, 0.571, 0.48], [6.672, 0.685, 4.834], [10.59, 8.002, 5.371], [5.494, 8.272, 1.152], [0.525, 5.49, 0.391], [6.818, 0.036, 7.999], [8.187, 6.324, 10.432], [6.486, 3.923, 7.631], [9.02, 2.874, 0.726], [9.076, 10.405, 7.789], [4.996, 3.713, 9.403], [3.939, 2.169, 7.919], [5.337, 4.278, 0.972], [4.839, 1.59, 10.497], [7.3, 2.784, 4.017], [10.534, 5.513, 2.525], [0.363, 7.625, 3.244], [10.697, 3.235, 2.294], [6.397, 9.122, 10.163], [9.505, 9.01, 0.176], [0.664, 7.18, 8.435], [4.027, 5.804, 9.314], [3.196, 7.918, 1.039], [9.277, 8.383, 2.375], [9.582, 8.374, 8.693], [4.951, 9.581, 8.435], [9.578, 2.571, 4.128], [8.395, 6.275, 1.891], [5.957, 1.797, 6.802], [10.528, 10.679, 9.638]]}}, "structure_relaxed_by_dft": {"cubic_cell_side_angstrom": 10.916, "positions_angstrom": {"B": [[1.572, 10.499, 9.076], [9.192, 2.776, 6.955], [5.018, 5.337, 4.88], [5.473, 8.347, 4.299], [8.206, 8.27, 9.926], [2.983, 2.869, 2.025], [2.569, 2.457, 3.704], [6.136, 8.388, 5.906], [3.459, 7.352, 6.122], [3.789, 7.861, 4.32], [2.892, 0.11, 1.364], [4.532, 6.535, 7.429], [4.847, 8.172, 7.097], [5.038, 6.717, 3.856], [3.517, 6.206, 4.648], [9.477, 5.489, 7.591], [10.68, 2.702, 9.515], [2.482, 10.596, 3.004], [9.194, 2.563, 8.61], [9.173, 5.022, 9.213], [6.335, 6.687, 5.172], [4.457, 8.866, 5.591], [2.203, 1.682, 0.979], [0.265, 5.216, 8.234], [1.306, 0.535, 1.996], [0.984, 3.645, 8.766], [4.133, 0.271, 2.618], [6.189, 7.037, 6.991], [3.908, 5.534, 6.186], [10.781, 4.406, 9.842], [5.62, 5.484, 6.509], [4.127, 1.996, 3.033], [3.897, 1.515, 1.364], [10.8, 5.037, 6.469], [0.979, 3.859, 7.103], [8.439, 4.073, 7.844], [9.217, 4.42, 6.243], [3.271, 0.88, 4.058], [1.558, 1.008, 3.682], [9.345, 3.554, 10.018], [10.569, 3.358, 6.134], [10.893, 2.47, 7.711], [1.401, 2.245, 2.414], [3.501, 4.409, 1.654]], "H": [[8.442, 1.679, 8.861], [7.081, 7.088, 7.776], [8.545, 1.905, 6.465], [5.076, 4.305, 4.315], [0.158, 1.802, 10.199], [4.075, 9.98, 5.672], [6.472, 1.475, 1.738], [0.301, 10.906, 1.641], [9.312, 7.109, 5.613], [3.687, 0.701, 5.146], [8.585, 4.821, 5.335], [5.088, 2.554, 3.452], [2.541, 5.73, 4.15], [3.436, 8.031, 9.104], [0.136, 2.823, 5.13], [3.044, 10.206, 0.51], [7.034, 9.161, 6.069], [2.085, 3.475, 9.186], [7.429, 6.438, 4.762], [3.432, 5.162, 2.587], [0.734, 0.816, 4.519], [6.848, 4.017, 4.873], [2.017, 3.633, 6.592], [1.895, 1.972, 10.791], [0.471, 1.418, 7.485], [2.479, 3.299, 4.541], [9.013, 6.574, 7.416], [0.351, 5.748, 5.643], [3.213, 4.662, 6.538], [2.247, 0.308, 6.295]], "Si": [[1.418, 10.274, 7.06], [5.855, 6.134, 10.553], [10.201, 10.084, 6.083], [2.819, 5.743, 0.356], [5.8, 10.064, 3.184], [0.661, 7.616, 10.896], [6.924, 2.888, 1.832], [6.807, 0.547, 10.302], [8.955, 0.323, 4.547], [2.388, 8.632, 3.129], [8.1, 10.372, 2.539], [2.268, 8.766, 9.673], [3.41, 0.317, 9.039], [1.669, 8.02, 6.636], [5.999, 6.314, 2.15], [8.769, 0.608, 0.572], [6.679, 0.738, 4.784], [10.548, 7.897, 5.473], [5.364, 8.222, 0.997], [0.529, 5.396, 0.476], [6.718, 0.202, 8.029], [8.113, 6.324, 10.285], [6.493, 3.992, 7.52], [9.01, 2.88, 0.892], [8.959, 10.522, 7.953], [4.859, 3.67, 9.166], [3.93, 2.081, 7.698], [5.305, 4.246, 0.908], [4.822, 1.665, 10.534], [7.316, 2.891, 4.082], [10.437, 5.551, 2.549], [0.298, 7.643, 3.322], [10.663, 3.264, 2.452], [6.46, 9.187, 10.197], [9.709, 9.083, 0.156], [0.757, 7.126, 8.547], [3.966, 5.782, 9.232], [3.026, 7.948, 1.01], [9.283, 8.411, 2.305], [9.719, 8.461, 8.709], [5.008, 9.595, 8.434], [9.553, 2.503, 4.242], [8.347, 6.341, 1.723], [5.977, 1.893, 6.673], [10.592, 10.744, 9.632]]}}, "run_times": ["melt and quenches on learned NEPs in LAMMPS, and an anneal on PET-MAD-S 1.6, 6 runs (119 to 123 atoms): 4,794 to 7,134 s each on 4 vCPUs (AMD EPYC, Intel Xeon).", "r²SCAN+rVV10 relaxation in VASP, 6 runs (119 to 123 atoms): 498 to 780 s each on 16 vCPUs (AMD EPYC, Intel Xeon).", "r²SCAN response to a field in VASP, 4 runs (119 to 123 atoms): 856 to 1,362 s each on 16 vCPUs (AMD EPYC).", "r²SCAN+rVV10 force constants in VASP, with no result: 360 s on 16 vCPUs (AMD EPYC).", "r²SCAN+rVV10 elastic constants in VASP, 5 runs (119 to 123 atoms): 629 to 1,129 s each on 16 vCPUs (AMD EPYC).", "HSE06 levels in VASP, 4 runs (119 to 123 atoms): 54 to 97 s each on 16 vCPUs (AMD EPYC, Intel Xeon).", "r²SCAN optical spectrum in VASP, 4 runs (119 to 123 atoms): 196 to 411 s each on 16 vCPUs (AMD EPYC, Intel Xeon).", "r²SCAN+rVV10 force constants in VASP, 3 runs (119 to 123 atoms): 331 to 558 s each on 16 vCPUs (AMD EPYC, Intel Xeon).", "r²SCAN+rVV10 elastic constants in VASP, with no result: 337 s on 16 vCPUs (AMD EPYC)."]}